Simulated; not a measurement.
{"formula": "Ni2CoV2O8", "space_group": "Cmce", "property": "effective masses", "method": {"name": "r²SCAN+U without spin–orbit coupling or phonons, as the bare bands' conductivity masses, averaged over each edge's carriers at 300 K", "program": "The DFT code and BoltzTraP2 26.3.1"}, "notes": ["A carrier's mass is the harmonic mean over directions.", "The distance to the next band is the least at one k-point, among the states within 0.1 eV of the edge.", "A density-of-states mass is that of one band with both spins which would hold as many carriers.", "The moments are held in their order, which a real crystal may have lost at 300 K. Another order, even of nearly the same energy, can halve or double a heavy mass.", "Values are capped at 50 mₑ. A heavier mass is only rough, and the interpolation's noise can make it far too light.", "These masses can depend strongly on the U, and with the same U two codes differed by a quarter in one of our tests. Real carriers in such a crystal may hop as small polarons, which are left out.", "Coordinates of k are in the reciprocal axes of the conventional cell.", "The remaining notes are on the crystal's structure and ground state.", "In our tests on oxides, the gap in r²SCAN with a U missed measured ones by 0.5 eV on average, and was about as often too wide as too narrow.", "r²SCAN+U can choose the wrong magnetic order, or give one to a crystal that really has none."], "caution": "Some of these results are doubtful; see the notes after them.", "structure": {"cell": {"a": 5.971, "b": 11.384, "c": 8.273}, "sites": [["Ni", "8e", 0.25, 0.1303, 0.25], ["Co", "4a", 0, 0, 0], ["V", "8f", 0, 0.1247, 0.6177], ["O", "8f", 0, 0.0006, 0.7523], ["O", "8f", 0, 0.2481, 0.2291], ["O", "16g", 0.2311, 0.1194, 0.4982]], "relaxed_in": "r²SCAN+U (U = 2.4 eV on Ni, 2.3 eV on Co and 1 eV on V)", "starting_structure": "a guess, made by putting other elements into another crystal's structure, and relaxing or resizing it with learned potentials"}, "values": {"electron_mass_mₑ": 5.2, "electron_masses_by_direction_mₑ": {"along a": 2.7, "along c": 9.5, "along b": 10}, "electron_density_of_states_mass_mₑ": 7.0, "effective_density_of_conduction_states_at_300_K_per_cm3": 4.6e+20, "conduction_bottom_at": "Γ", "distance_to_the_next_conduction_band_of_its_spin_eV": 0.0, "distance_to_the_conduction_bottom_of_the_other_spin_eV": 0.12, "hole_mass_mₑ": 3.8, "hole_masses_by_direction_mₑ": {"along a": 2.5, "along c": 2.6, "along b": "over 50"}, "hole_density_of_states_mass_mₑ": 3.9, "effective_density_of_valence_states_at_300_K_per_cm3": 1.9e+20, "valence_top_at": "zone-boundary point k = (0, 1, 0)", "distance_to_the_next_valence_band_of_its_spin_eV": 0.04, "distance_to_the_valence_top_of_the_other_spin_eV": 0.04}, "ground_state": {"method": "r²SCAN+U", "program": "dft", "energy_above_hull_meV_per_atom": 0, "magnetic_order": "ferromagnetic", "kind_of_order_is_decided_in_this_method": false}, "notes_on_the_results": {"notes": ["The valence band comes within 0.02 eV of its top at Γ too.", "Holes, whose edge lies at the zone-boundary point k = (0, 1, 0): 2.45 mₑ along a, 2.62 along c and over 100 along b, with a harmonic mean of 3.76. Their band comes within 0.02 eV of that edge at Γ, where the gap counts as direct. Their density-of-states mass, that of one band with both spins which would hold as many carriers as all their valleys do, is 3.90 mₑ. At the edge's own wavevector, the next band of its spin lies 0.32 eV lower. Among the states within 0.1 eV of the edge, that vertical distance falls to about 0.04 eV. The other spin's edge lies about 0.04 eV lower.", "The remaining notes are on the crystal's structure and ground state.", "The magnetic order is undecided, since the lowest states are too close to rank with confidence."], "on_the_method": {"known_error": "We have no test on magnets or on bands as narrow as its electrons' and holes', whose masses depend strongly on the functional and the U, and whose real carriers often hop as small polarons."}}, "run_times": {"this_property": ["r²SCAN+U single point with band energies, 7 runs (26 atoms, 160 k-points, spin-polarised): from 28 s (bands at 45 k-points) to 72 s (bands at 253 k-points) on 16 vCPUs, summing to 6.7 min.", "BoltzTraP2, band interpolation and Boltzmann transport (26 atoms, 23 bands, 510 irreducible k-points): 13 s on 4 vCPUs (AMD EPYC).", "Together these used 1.8 vCPU-hours."]}}